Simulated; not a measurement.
{"formula": "Na2GaAlSe4", "space_group": "I-4", "property": "refractive index and optical absorption", "method": {"name": "r²SCAN+rVV10 by independent particles, moved to HSE06's gap, without excitons, local fields, phonons or spin–orbit coupling", "program": "dft", "known_error": "In our tests on 54 crystals with direct gaps over 1.2 eV, it missed the refractive index measured below the gap by 3% on average, while Abbe numbers were about a quarter too high, and absorption near the edge was often only half the measured."}, "notes": ["The onsets share the error of HSE06's gap. In our tests on 150 semiconductors to which it gave 1 to 4 eV, HSE06 missed the measured gap by 0.3 eV on average, and was up to about 1 eV too narrow in ionic ones.", "The remaining notes are on the crystal's structure and ground state.", "The gap in r²SCAN+rVV10 is typically 20 to 30% too narrow, by our tests."], "structure": {"cell": {"a": 6.64, "c": 9.307}, "sites": [["Na", "2a", 0, 0, 0], ["Na", "2c", 0, 0.5, 0.25], ["Ga", "2b", 0, 0, 0.5], ["Al", "2d", 0, 0.5, 0.75], ["Se", "8g", 0.1917, 0.2498, 0.6274]], "relaxed_in": "r²SCAN+rVV10", "starting_structure": "a calculated one from the Open Quantum Materials Database"}, "values": {"refractive_index_at_long_wavelengths": 2.21, "electronic_permittivity": 4.9, "refractive_index_at_589_nm": 2.33, "refractive_index_at_589_nm_by_polarisation": {"across c": 2.35, "along c": 2.28}, "birefringence_at_long_wavelengths": 0.068, "birefringence_at_589_nm": 0.063, "abbe_number": 14, "onset_of_direct_absorption_at_1_per_μm_eV": 3.37, "onset_above_band_gap_eV": 0.14, "onset_of_direct_absorption_at_10_per_μm_eV": 4.2, "direct_absorption_at_589_nm_per_μm": 0, "efficiency_of_an_ideal_solar_cell_0.5_μm_thick_by_direct_absorption_percent": 1.8}, "ground_state": {"method": "r²SCAN+rVV10", "program": "dft", "energy_above_hull_meV_per_atom": 6, "magnetic_order": "none"}, "notes_on_the_results": {"notes": ["Every transition is moved up by 0.43 eV, which makes the least direct gap 3.23 eV, as in HSE06. That is also its band gap.", "The transition across r²SCAN+rVV10's least direct gap, at Γ, is allowed: its Kane energy 2|p|²/m is 3.24 eV, as a mean over polarisations (0.00 across c and 9.7 along c).", "Some polarisation reaches 1 per μm at 3.25 eV, and at 3.76 eV all of them do, a spread of 0.51 eV. By axis, it is first reached at 3.76 eV across c and 3.25 eV along c.", "Up to 10 eV, the mean ε₂, smoothed by 0.1 eV, has peaks of 5.9 at 4.4 eV, 8.3 at 5.4 eV, 8.3 at 6.1 eV and 9.0 at 6.8 eV."]}, "run_times": {"this_property": ["HSE06 single point with band energies (8 atoms, 4×4×4 k-mesh, bands at 1 k-point): 16 s on 16 vCPUs (AMD EPYC).", "r²SCAN+rVV10 single point with independent-particle optics (8 atoms, 75 k-points, 87 bands, k·p interpolation between the k-points): 44 s on 4 vCPUs (Intel Xeon).", "r²SCAN+rVV10 single point with independent-particle optics (8 atoms, 75 k-points, 1 k-point for the optics, 17 empty bands): 46 s on 4 vCPUs (Intel Xeon).", "Together these used 10 vCPU-minutes."]}}